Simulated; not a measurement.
{"formula": "RbCaCeBr6", "space_group": "P-31c", "property": "orbital make-up of the electronic states", "method": {"name": "r²SCAN+U (U = 1 eV on Ce), with Löwdin's projections of the states", "program": "dft", "known_error": "We haven't tested it with a U on an f shell, and without a U another choice of orbitals often changes a share by 10 to 60% of itself, and typically moves a centre by 0.1 eV, or by 0.3 for an early metal's d and 0.7 for a metal's p."}, "notes": ["The DFT code projects the states on free atoms' orbitals, made orthogonal by Löwdin's method, and our own script averages over energy, so counts and shares are approximate.", "A shell's centre is the mean energy of the middle 80% of its filled states, over all its element's atoms, and its marks are the means around their 10% and 90% points. Its count includes its share of the bonds, so a formally empty shell has one too.", "Energies are from the valence-band top, and states are counted down to −12 eV, or −17 for Rb 4p, Ce 5d and Br 4p. A shell may have gaps between its marks, so its centre is a mean and needn't be a level. Weight in a distant band can pull a mark far out, and the centre too.", "The U lowers the filled states of the shell that it acts on and raises the empty ones, so these figures depend on its size.", "The shares of the highest filled and the lowest empty state are means over any states that are degenerate with them. Those within 0.3 eV can differ, since a flatter band nearby can outweigh that state.", "The rest of the states lies in shells that aren't named, such as most elements' outer s, or in no orbital, as between the atoms. Most metals' empty p shells aren't projected on, so their neighbours' counts and shares take in part of that weight.", "The empty d shell of Ca is projected on for the shares, and not for the counts.", "The d shells of Ca and Ce are wide enough to take in part of the neighbours' states, so their weight in the filled states can be too high.", "These states are calculated without spin–orbit coupling, which would split Br 4p, Ce 4f and Rb 4p.", "The remaining notes are on the crystal's structure and ground state.", "In our tests on UO₂, CeO₂ and CeF₃, the gap in r²SCAN+U was about 1 to 3 eV too narrow (against the measured gaps in Chen and Kaltsoyannis, J. Phys. Chem. C 126, 11426, 2022; Lukens et al., Chemical Science, 2023; and Itoh et al., Journal of Luminescence, 2009).", "r²SCAN+U can choose the wrong magnetic order, or give one to a crystal that really has none."], "caution": "The crystal's structure or ground state is in some doubt; see the notes after the results.", "structure": {"cell": {"a": 7.585, "c": 14.665}, "sites": [["Rb", "2b", 0, 0, 0], ["Ca", "2c", "1/3", "2/3", 0.25], ["Ce", "2d", "2/3", "1/3", 0.25], ["Br", "12i", 0.0026, 0.373, 0.1369]], "relaxed_in": "r²SCAN+U (U = 1 eV on Ce)", "starting_structure": "a calculated one from the Alexandria database"}, "values": {"filled_shells": {"Rb 4p": {"electrons_per_atom": 6.0, "centre_eV": -10.28, "lower_mark_eV": -10.3, "upper_mark_eV": -10.3}, "Ce 5d": {"electrons_per_atom": 1.6, "centre_eV": null, "lower_mark_eV": null, "upper_mark_eV": -2.1}, "Ce 4f": {"electrons_per_atom": 1.2, "centre_eV": -0.14, "lower_mark_eV": -1.8, "upper_mark_eV": 0.0}, "Br 4p": {"electrons_per_atom": 5.6, "centre_eV": -2.27, "lower_mark_eV": -3.1, "upper_mark_eV": -1.6}}, "shares_within_0.3_eV_of_the_valence_band_top_percent": {"Ce 4f": 100}, "shares_within_0.3_eV_of_the_conduction_band_bottom_percent": {"Ce 4f": 96, "Br 4p": 3, "the rest": 1}, "shares_of_the_highest_filled_state_percent": {"Ce 4f": 100}, "shares_of_the_lowest_empty_state_percent": {"Ce 4f": 96, "Br 4p": 2, "Ca 3d": 1, "the rest": 1}, "other_spins_edge_below_the_valence_band_top_eV": 1.51, "other_spins_edge_above_the_conduction_band_bottom_eV": 0.86, "top_and_bottom_have_opposite_spins": false}, "ground_state": {"method": "r²SCAN+U", "program": "dft", "energy_above_hull_meV_per_atom": 16, "magnetic_order": "ferromagnetic", "kind_of_order_is_decided_in_this_method": false}, "notes_on_the_results": {"notes": ["Part of Ce 5d lies far down, among the s bands, which pull its lower mark down to −13.9 eV, and can pull its centre too, which comes out at −3.84 eV, so neither is given as a value.", "The highest energy at which Rb 4p holds most of the states is −10.25 eV, and the next band begins 6.90 eV above that.", "The remaining notes are on the crystal's structure and ground state.", "The magnetic order is undecided, since the lowest states are too close to rank with confidence. The spins lie 7.6 Å or more apart and hardly couple, so they would be paramagnetic at all but the lowest temperatures.", "The electrons with a U may settle in several states, and this is the lowest that a search found in this cell."]}, "run_times": {"this_property": ["r²SCAN+U single point with density of states, 2 runs (18 atoms, 48 k-points, 324-point k-mesh for the density of states, spin-polarised): 51 to 94 s each on 16 vCPUs.", "Of these, the runs added for the analysis of the shells (methods run: r²SCAN+U) used 14 vCPU-minutes.", "Of these, the runs added for the analysis of the band edges (methods run: r²SCAN+U) used 25 vCPU-minutes.", "A calculation may also rest on runs that weren't added for it."]}}